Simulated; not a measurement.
{"formula": "Y6PoO12", "space_group": "R-3", "property": "refractive index and optical absorption", "method": {"name": "r²SCAN by independent particles, moved to HSE06's gap, without excitons, local fields, phonons or spin–orbit coupling", "program": "dft", "known_error": "In our tests on 54 crystals with direct gaps over 1.2 eV, it missed the refractive index measured below the gap by 3% on average, while Abbe numbers were about a quarter too high, and absorption near the edge was often only half the measured."}, "notes": ["If p, d or f levels of Po form a band edge, spin–orbit coupling mixes them, which can brighten a weak or forbidden transition, though not one that parity forbids.", "The onsets share the error of HSE06's gap. In our tests on 150 semiconductors to which it gave 1 to 4 eV, HSE06 missed the measured gap by 0.3 eV on average, and was up to about 1 eV too narrow in ionic ones.", "The remaining notes are on the crystal's structure and ground state.", "Nearly all the compounds of Po from which the hull is built are copies of like elements' compounds, so a missing competing phase is likelier than usual."], "caution": "The crystal's structure or ground state is in some doubt; see the notes after the results.", "values": {"refractive_index_at_long_wavelengths": 2.0, "electronic_permittivity": 3.98, "refractive_index_at_589_nm": 2.06, "refractive_index_at_589_nm_by_polarisation": {"across c": 2.06, "along c": 2.04}, "birefringence_at_long_wavelengths": 0.033, "birefringence_at_589_nm": 0.026, "abbe_number": 18, "onset_of_direct_absorption_at_1_per_μm_eV": 2.96, "onset_above_band_gap_eV": 0.13, "onset_of_direct_absorption_at_10_per_μm_eV": 3.89, "direct_absorption_at_589_nm_per_μm": 0, "efficiency_of_an_ideal_solar_cell_0.5_μm_thick_by_direct_absorption_percent": 4.6}, "structure": {"cell": {"a": 9.882, "c": 9.393}, "sites": [["Y", "18f", 0.0392, 0.2517, 0.6425], ["Po", "3a", 0, 0, 0], ["O", "18f", 0.0307, 0.2223, 0.3996], ["O", "18f", 0.0409, 0.1944, 0.8866]], "relaxed_in": "r²SCAN", "starting_structure": "a guess, made by putting other elements into another crystal's structure, with its cell estimated from like compounds, by learned potentials and a fit to DFT's volumes"}, "ground_state": {"method": "r²SCAN", "program": "dft", "energy_above_hull_meV_per_atom": 0, "magnetic_order": "none"}, "notes_on_the_results": {"notes": ["Every transition is moved up by 0.99 eV, which makes the least direct gap 2.96 eV, as in HSE06. The band gap in HSE06 is 2.83 eV, and without phonons nothing is absorbed between the two.", "The transition across r²SCAN's least direct gap, at Γ, is weak: its Kane energy 2|p|²/m is 0.47 eV, as a mean over polarisations (0.00 across c and 1.4 along c). No transition at that point up to 3.0 eV higher has a mean Kane energy of 1 eV.", "The polarisations' onsets lie close together: their spread, from where one reaches 1 per μm to where all do, is 0.02 eV.", "Up to 10 eV, the mean ε₂, smoothed by 0.1 eV, has peaks of 1.6 at 4.1 eV, 5.9 at 7.9 eV and 5.9 at 9.1 eV.", "Sunlight (AM1.5G) offers 2.9 mA/cm² above the band gap of 2.83 eV, of which a film 500 nm thick on a mirror, with no reflection at its front, absorbs 2.0 by direct transitions. With only the radiative loss of a perfect absorber with that gap, a film's efficiency would be 4.6%.", "The remaining notes are on the crystal's structure and ground state.", "Spin–orbit coupling narrows the gap in r²SCAN little, if at all. In our tests on such compounds of Pb, Bi or Po, that gap was typically 20 to 30% narrower than HSE06's, which may itself be too wide."]}, "run_times": {"this_property": ["HSE06 single point with band energies (19 atoms, 54 k-points, bands at 3 k-points): 29 s on 16 vCPUs (AMD EPYC).", "r²SCAN single point with independent-particle optics, 2 runs (19 atoms, 81 k-points): 20 s (1 k-point for the optics, 58 empty bands) and 16 min (87 empty bands, k·p interpolation between the k-points) on 4 vCPUs (Intel Xeon).", "Together these used 74 vCPU-minutes."]}}